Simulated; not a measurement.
{"formula": "Ba2CaTe3", "space_group": "P-3m1", "property": "point defect", "of": {"defect": "Ba on Ca's site"}, "method": {"name": "DD-RSH-CAM supercell at one k-point, with the atoms held where r²SCAN+rVV10 left them after a search in PBEsol, and corrected for its size", "program": "VASP 6.6.1, with our DFT code for the band gap and the permittivities, and pydefect 0.10.1 for the correction"}, "notes": ["Charges from +2 to −2 were calculated, in a supercell of 48 atoms whose images lie 9.6 Å apart. There, at one mean-value k-point, away from Γ, VASP relaxed 16 defect structures with PBEsol, and then, with r²SCAN+rVV10, the best at each charge that the defect held. A relaxation stops, often at its first step in the second functional, once it is predicted to gain under 4 meV more in the first or 8 meV in the second, and that gain is counted. One that runs out of steps may have up to 50 meV left. The size correction (after Kumagai and Oba) uses a static permittivity of 11.4 to 11.5 by axis.", "The exact exchange is cut off at 7.7 Å, the radius of a sphere of the supercell's volume, but the nearest images lie only 9.6 Å apart. A bond's or an ion's electrons spread over an Å or two, so they partly exchange with their own copies, which lowers the valence band, and can put a level in DD-RSH-CAM too high in the gap by perhaps 0.2 eV.", "An electron that might trap itself beside it wasn't sought.", "The remaining notes are on the crystal's structure and ground state.", "The gap in r²SCAN+rVV10 is typically 20 to 30% too narrow, by our tests.", "With spin–orbit coupling a gap in r²SCAN+rVV10 is usually too narrow, so it needn't be nearer the real one than the gap without."], "caution": "Some of these results are doubtful; see the notes after them.", "values": {"stable_charges": null, "transition_levels": null}, "structure": {"cell": {"a": 4.797, "c": 11.804}, "sites": [["Ba", "2d", "1/3", "2/3", 0.3227], ["Ca", "1a", 0, 0, 0], ["Te", "1b", 0, 0, 0.5], ["Te", "2d", "1/3", "2/3", 0.8551]], "relaxed_in": "r²SCAN+rVV10", "starting_structure": "a calculated one from the Open Quantum Materials Database"}, "ground_state": {"method": "r²SCAN+rVV10", "program": "our DFT code", "energy_above_hull_meV_per_atom": 24, "magnetic_order": "none"}, "notes_on_the_results": {"notes": ["VASP then ran DD-RSH-CAM on one of the defect's structures and on the perfect cell, with the atoms held. Those are the states that were stable in r²SCAN or might become so, and the hybrid hasn't tested any other charge. The valence-band top is the perfect cell's highest level, moved by r²SCAN's step from its k-point to the true top, and the gap of 2.6 eV is DD-RSH-CAM's by our DFT code. These values leave out spin–orbit coupling, which narrows the ground state's gap by 0.24 eV. DD-RSH-CAM's share of exact exchange falls from 100% at short range to 18% at long range, which is the inverse of the crystal's electronic permittivity, and is half way between at 0.4 Å.", "Its levels in DD-RSH-CAM aren't settled, since the exact exchange reaches too far for a supercell of this shape.", "Counting from the valence-band top, the study from r²SCAN+rVV10's energies, in HSE06's gap of 2.2 eV, has no level in the gap.", "These further numbers aren't settled. DD-RSH-CAM has only a state at a charge of 0, and so no level."], "on_the_method": {"known_error": "This sort of defect wasn't checked systematically, but donors' levels deeper than 0.1 eV were 0.4 eV from measured ones on average, and anion vacancies' 0.2 eV."}}, "run_times": {"this_property": ["Our DFT code, r²SCAN DFPT permittivity and Born charges with their ground state (6 atoms, 72 k-points, further k-points of its own for the field's response): 33 s on 4 vCPUs (Intel Xeon).", "Our DFT code, RPA@r²SCAN dielectric matrix at one q-point with its ground state (6 atoms, 4 k-points, 981 empty bands, 150 eV screening cutoff): 17 s on 16 vCPUs (Intel Xeon).", "Our DFT code, DD-RSH-CAM single point (6 atoms, 50 k-points): 50 s on 16 vCPUs (Intel Xeon).", "Our DFT code, DD-RSH-CAM's screened stand-in single point with band energies (6 atoms, 50 k-points, bands at 1 k-point): 78 s on 16 vCPUs (Intel Xeon).", "Our DFT code, r²SCAN single point, 2 runs (6 atoms): 6 s (50 k-points) and 13 s (243 k-points) on 4 vCPUs (AMD EPYC).", "Our DFT code, r²SCAN single point with band energies, 2 runs (6 atoms, 50 k-points): 10 s (bands at 20 k-points) and 15 s (bands at 52 k-points) on 4 vCPUs (AMD EPYC).", "Our DFT code, HSE06 single point with band energies (6 atoms, 50 k-points, bands at 1 k-point): 29 s on 16 vCPUs (AMD EPYC).", "Our DFT code, r²SCAN single point with band energies (6 atoms, 72 k-points, bands at 4 k-points): 6 s on 4 vCPUs (AMD EPYC).", "Our DFT code, r²SCAN DFPT Γ-point phonons, permittivity and Born charges with their ground state (6 atoms, 72 k-points, further k-points of its own for the field's response): 21 s on 16 vCPUs (AMD EPYC).", "pydefect, finite-size charge corrections, 17 runs: 2 to 6 s each on 4 vCPUs (AMD EPYC), summing to 49 s.", "Its runs, timed or not, include those on the perfect crystal, and the semilocal search for the defect's structures."]}}